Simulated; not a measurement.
{"formula": "WMo2Se2S4", "space_group": "P3m1", "property": "lattice thermal conductivity", "of": {"temperature_K": 300}, "method": {"name": "harmonic phonons by finite displacements in r²SCAN+rVV10", "program": "Our DFT code for the forces and phonopy 4.13 for the interpolation, with our own scripts for the force constants and sums", "known_error": "In our tests of r²SCAN, 11 of 136 crystals with a measured structure had an imaginary mode, and in 7 crystals whose lowest mode was at 20i to 73i cm⁻¹, VASP's lay within 9 cm⁻¹ of it."}, "notes": ["The values leave out spin–orbit coupling."], "caution": "Some of these results are doubtful; see the notes after them.", "values": {"conductivity_W_per_m_K": null}, "structure": {"cell": {"a": 3.212, "c": 19.619}, "sites": [["W", "1a", 0, 0, 0], ["Mo", "1a", 0, 0, 0.3461], ["Mo", "1b", "1/3", "2/3", 0.6725], ["Se", "1a", 0, 0, 0.5864], ["Se", "1a", 0, 0, 0.7587], ["S", "1b", "1/3", "2/3", 0.0789], ["S", "1b", "1/3", "2/3", 0.2674], ["S", "1b", "1/3", "2/3", 0.4248], ["S", "1b", "1/3", "2/3", 0.921]], "relaxed_in": "r²SCAN+rVV10", "starting_structure": "a calculated one from the Alexandria database"}, "ground_state": {"method": "r²SCAN+rVV10", "program": "our DFT code", "energy_above_hull_meV_per_atom": 20, "magnetic_order": "none"}, "notes_on_the_results": {"notes": ["No conductivity was calculated, since the Boltzmann equation needs every phonon to be real.", "There are imaginary modes at 1 of the 8 wavevectors that were calculated. The lowest calculated mode is 11i cm⁻¹ at A. It has 31% of its kinetic energy on Mo, 29% on W, 24% on S and 16% on Se, and moves the atoms mostly perpendicular to c. So the crystal would probably distort at 0 K, unless zero-point motion prevents it. Heat can make such a structure stable, which harmonic phonons can't show.", "The remaining notes are on the crystal's structure and ground state.", "At its size, the gap in r²SCAN+rVV10 is typically 20 to 40% too narrow, by our tests, and can be under half the real one."]}, "run_times": {"this_property": ["Our DFT code, r²SCAN+rVV10 single point, 107 runs: from 33 s (9 atoms, 648 k-points) to 5.6 min (54 atoms, 108 k-points) on 16 vCPUs, summing to 3.2 h.", "Our DFT code, r²SCAN DFPT permittivity and Born charges with their ground state (9 atoms, 200 k-points, further k-points of its own for the field's response): 27 s on 16 vCPUs (AMD EPYC).", "phonopy, phonon spectrum and thermal properties from given force constants (9 atoms): 3 s on 4 vCPUs (AMD EPYC).", "phonopy, phonon density of states from given force constants (9 atoms): 2 s on 4 vCPUs (AMD EPYC).", "Together these used 52 vCPU-hours."]}}